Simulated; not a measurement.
{"formula": "Sc2RuSn2", "space_group": "C2/m", "property": "optical response and colour of a metal", "method": {"name": "r²SCAN", "program": "dft", "known_error": "In our tests on 21 metals, its reflectance near 633 nm missed the measured one by 4 percentage points in the median, but by 19 to 28 in copper, TiN and AuAl₂, and in an earlier test by 38 in VN."}, "notes": ["The spectrum is that of independent particles, without local fields or spin–orbit coupling. The free electrons' damping isn't calculated, but taken as 0.1 eV. The transitions between bands are smeared by 0.1 eV, and their lifetimes, which would smooth peaks and dips, are left out.", "A reflectance is a flat surface's at normal incidence, and the colour is that of its mirror reflection in daylight. They and ε are means over polarisations. The film is free-standing and has that mean ε, and the sunlight is AM1.5G. The sphere is far smaller than the wavelength, and a value for a range is a mean over photon energy.", "The lowest plasmon is taken as the first energy at which ε₁ rises through zero with an ε₂ under 2, or under 5 if that zero is sharp. The strongest peak of energy loss can lie far higher. Over 8 eV ε₁ often grazes zero, so the plasmon can be many eV wide, and another zero could have counted. Its energy hasn't been tested against measurement."], "caution": "The crystal's structure or ground state is in some doubt; see the notes after the results.", "values": {"unscreened_plasma_energy_of_free_electrons_eV": 2.78, "least_unscreened_plasma_energy_over_polarisations_eV": 1.91, "polarisation_of_plasmon_and_onset": "in the direction in which the crystal conducts best", "lowest_plasmon_eV": 14.99, "interband_onset_eV": null, "reflectance_percent": {"450 nm": 45, "550 nm": 51, "633 nm": 53, "650 nm": 53}, "permittivity_at_633_nm": {"ε1": 2.1, "ε2": 20}, "interband_ε2": {"0.5 eV": 44, "0.75 eV": 32, "1 eV": 28, "1.25 eV": 27, "1.5 eV": 23, "2 eV": 19, "3 eV": 13, "5 eV": 8.6}, "colour_CIELAB": {"L*": 77, "a*": 0, "b*": 5, "C*": 5}, "sunlight_absorbed_by_an_opaque_piece_percent": 47, "daylight_through_a_10_nm_film_percent": 25, "width_of_hyperbolic_range_eV": 0.0, "absorption_of_a_small_sphere_in_water_um2_per_um3": {"400 to 700 nm": 15, "700 to 1350 nm": 5.1}, "mean_interband_ε2_from_800_to_2500_nm": 30}, "structure": {"cell": {"a": 10.438, "b": 4.283, "c": 10.553, "beta": 114.61}, "sites": [["Sc", "4i", -0.0093, 0, 0.3261], ["Sc", "4i", 0.1794, 0, 0.1339], ["Ru", "4i", 0.2842, 0, 0.6793], ["Sn", "4i", 0.3453, 0, 0.4518], ["Sn", "4i", 0.4564, 0, 0.1119]], "relaxed_in": "r²SCAN", "starting_structure": "a guess, made by putting other elements into a structure that a learned potential had relaxed, and scaling its cell"}, "ground_state": {"method": "r²SCAN", "program": "dft", "energy_above_hull_meV_per_atom": 96, "magnetic_order": "none"}, "notes_on_the_results": {"notes": ["The free electrons' plasma energy is 2.78 eV (3.8 along b, 2.2 at 7° from a and 1.9 nearly perpendicular to the ab plane). The plasmon is given for light polarised in the direction in which the crystal conducts best. That polarisation's ε₁ first rises through zero at 0.92 eV, but with an ε₂ of 27 that is too damped to count as a plasmon. The lowest zero that is sharp, or has little loss, is the plasmon at 14.99 eV.", "For light polarised in the direction in which the crystal conducts best, the ε₂ of the transitions between bands is already over 1 at 0.3 eV, the lowest energy that is looked at, so no onset is given. A clear window, in which it stays under 1 just above the plasmon, is looked for only where the plasmon lies under 5 eV.", "At 633 nm, by axis, ε is −1.8 + 17i along b, −0.40 + 21i at 22° from c and 8.6 + 21i at 47° from a. Depending on the polarisation, the reflectance runs from 50 to 55%, a contrast of 5 points.", "The absorption of a small sphere of it in water has no strong, clear peak between 0.5 and 5 eV, but rises to 59 μm² per μm³ by 5 eV. The sphere's plasmon needs ε₁ near −3.5 and a small ε₂.", "From 1.69 eV to 3.04 eV, ε₁ is negative for one polarisation and positive for another, and that is the widest of several such stretches. But to count as hyperbolic it has to be larger in size than ε₂ in both, and no such range is 0.05 eV wide. Within that stretch it comes nearest at 2.68 eV, where ε is −2.3 + 16i at 6° from c and 2.3 + 11i along b.", "The remaining notes are on the crystal's structure and ground state.", "The crystal's relaxation moved far from the starting structure."]}, "run_times": {"this_property": ["r²SCAN single point with independent-particle optics (10 atoms, 288 k-points, 144-point k-mesh for the optics, 159 bands, k·p interpolation between the k-points): 38 s on 16 vCPUs (AMD EPYC)."]}}